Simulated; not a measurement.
{"formula": "NH4CuPO4·H2O", "space_group": "Pmn2_1", "property": "magnetic ordering temperature, exchange couplings and magnons", "method": {"name": "r²SCAN+U+rVV10 (U = 3 eV on Cu) fit to collinear orders' energies, with a classical Monte Carlo", "program": "The DFT code and UppASD 6.0.2", "known_error": "Our tests had too few crystals with such spins to give its error."}, "notes": ["These values belong to the calculated collinear order, which may well not be the real one, and another order would have others.", "The couplings are from the energies of collinear orders, with the relaxed crystal held. 16 runs were made, in cells of up to 56 atoms. The k-meshes have 18 to 36 points.", "Without a U, this fit gave KCuF₃ five times its measured temperature, so with spins on Cu its temperatures may be far too high.", "The model leaves out anisotropy, which can hold a collinear order against a small gain.", "The Curie–Weiss temperature is much rougher than an ordering temperature, and can have the wrong sign where couplings compete.", "A coupling's neighbours are the number of such pairs that an atom of its first site has, on average.", "With the same couplings, quantum spins S would have mean-field and Curie–Weiss temperatures (S + 1)/S times as large as these classical ones.", "With a U the couplings and magnons may still be too strong. Classical spins order too low, which can hide that in the temperature.", "The remaining notes are on the crystal's structure and ground state.", "A real form can lie above another if it is made at high pressure or temperature. DFT can also misrank two forms, as r²SCAN puts rutile above anatase, and hcp Co above bcc.", "In our tests on ten oxides and oxychlorides of divalent Cu, the gap in r²SCAN with a U missed measured ones by 0.4 eV on average, and was from 1.0 too narrow to 0.4 too wide.", "r²SCAN+U+rVV10 can choose the wrong magnetic order, or give one to a crystal that really has none."], "caution": "The crystal's structure or ground state is in some doubt; see the notes after the results.", "values": {"curie_temperature_K": null, "mean_field_temperature_K": null, "curie_weiss_temperature_K": 3.5, "model_keeps_the_order": false, "magnon_bandwidth_meV": null, "mean_spins_with_what_they_induce_μB": {"Cu": 1.0}, "chief_couplings": [{"pair": "Cu–Cu", "distance_Å": 3.71, "neighbours": 4, "J_meV": 0.42}, {"pair": "Cu–Cu", "distance_Å": 4.69, "neighbours": 2, "J_meV": -0.16}, {"pair": "Cu–Cu", "distance_Å": 5.68, "neighbours": 2, "J_meV": -0.21}, {"pair": "Cu–Cu", "distance_Å": 7.37, "neighbours": 4, "J_meV": 0.0}, {"pair": "Cu–Cu", "distance_Å": 8.67, "neighbours": 2, "J_meV": 0.0}]}, "structure": {"cell": {"a": 5.685, "b": 8.668, "c": 4.694}, "sites": [["N", "2a", 0, 0.033, 0], ["H", "2a", 0, 0.9646, 0.1843], ["H", "2a", 0, 0.9636, 0.8182], ["H", "4b", 0.1372, 0.3242, 0.4753], ["H", "4b", 0.1487, 0.1002, 0.9981], ["Cu", "2a", 0, 0.4742, 0.9054], ["P", "2a", 0, 0.6932, 0.4606], ["O", "2a", 0, 0.311, 0.6], ["O", "2a", 0, 0.656, 0.1412], ["O", "2a", 0, 0.8699, 0.4938], ["O", "4b", 0.2192, 0.6242, 0.6108]], "relaxed_in": "r²SCAN+U+rVV10 (U = 3 eV on Cu)", "starting_structure": "a measured one from the Crystallography Open Database"}, "ground_state": {"method": "r²SCAN+U+rVV10", "program": "dft", "energy_above_hull_meV_per_atom": 16, "magnetic_order": "ferromagnetic", "kind_of_order_is_decided_in_this_method": false}, "notes_on_the_results": {"notes": ["They are fitted to E = −Σ J e·e over pairs of unit vectors, so a positive J favours parallel spins. There are 5 couplings, out to 8.7 Å, which take in those of longer bonds. The fit misses the energies by 0.00 meV per spin, where those energies span 1.7 meV per spin.", "All of one atom's couplings add up to: Cu +0.92 meV.", "Cooled in UppASD, the model ends in a spiral with a period of about 17 Å, 0.01 meV per spin below this order. That gain is 1.1% of the cooled state's energy. In that state the Cu–Cu pairs at 3.71 Å that are parallel in this order have a mean cosine of +0.97, and the Cu–Cu pairs at 5.68 Å that are parallel in this order have a mean cosine of +0.87.", "In a classical Monte Carlo (UppASD) the cooled state orders at 0.70 K, against 3.6 K in mean field. Since that state isn't the collinear order that was calculated, neither of its temperatures is given as a value.", "The remaining notes are on the crystal's structure and ground state.", "The crystal lies 16 meV per atom above another structure of this formula, one from the Materials Project in space group P2_1/c.", "The lowest calculated mixture of competing phases rests on the fitted energy of Cu, with which that metal's compounds are usually off by 0.1 eV for each of its atoms, and seldom by over 0.3. Alloys and other metal-rich compounds of Cu are left out in r²SCAN+U+rVV10, and one of them might lower the mixture.", "The magnetic order is undecided, since the lowest states are too close to rank with confidence."]}, "run_times": {"this_property": ["r²SCAN+U+rVV10 single point, 15 runs (spin-polarised): from 10 s (28 atoms, 36 k-points) to 27 s (56 atoms, 24 k-points) on 16 vCPUs, summing to 4.8 min.", "r²SCAN+U+rVV10 single point (28 atoms, 36 k-points, spin-polarised): 30 s on 4 vCPUs (AMD EPYC).", "UppASD, classical Heisenberg Monte Carlo temperature scan with the model's ground state (2 spins and 14 couplings per cell, supercells of some thousands of spins): 42 s on 16 vCPUs (AMD EPYC).", "Together these used 90 vCPU-minutes."]}}